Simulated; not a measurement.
{"formula": "V1.75Mn0.25O5", "space_group": "Pmmn", "property": "random alloy", "of": {"alloy": "(V1-xMnx)2O5", "x": 0.125}, "method": {"name": "r²SCAN+rVV10 on a special quasirandom cell of 56 atoms, at 0 K and without the entropy of mixing; the gap is HSE06's without spin–orbit coupling, from that cell's highest filled level to its lowest empty one", "program": "The DFT code, and icet 4.0 for the arrangement", "known_error": "In our tests on 44 magnetic insulators of 3d metals, HSE06 missed the measured gap, mostly an edge of absorption, by 0.7 eV on average, and was usually too wide."}, "notes": ["The gap is that of one small arrangement, whose outermost levels may lie on a few atoms, so it can differ in a larger cell.", "In our tests two codes' mixing energies differed by up to 1.3 meV per atom, which here would be 0.04 eV in the interaction parameter.", "Without a U, r²SCAN's gap in a compound with moments on an open d shell can be several times too narrow, or missing.", "HSE06 can hold up the moments of an open d shell, and open a false gap in a compound that is really a metal, or make a real gap far too wide.", "r²SCAN+rVV10 can choose the wrong magnetic order for an end member, or give one to a crystal that really has none.", "The cell holds only 2 Mn atoms, so it is a rough stand-in for a random alloy.", "The V₂O₅ on the hull lies 13 meV per atom below a measured form, which is in space group Pmmn (COD 2020756)."], "structure": {"origin_choice": 2, "cell": {"a": 3.56, "b": 11.411, "c": 4.247}, "sites": [[{"V": 0.875, "Mn": 0.125}, "4e", 0.25, 0.1008, 0.1119], ["O", "2a", 0.25, 0.25, 1.0023], ["O", "4e", 0.25, 0.103, 0.4832], ["O", "4e", 0.25, 0.5687, 0.9921]], "relaxed_in": "r²SCAN+rVV10", "starting_structure": "one between the relaxed V2O5 and Mn2O5, both begun in the structure of V2O5, which is a measured one from the Crystallography Open Database"}, "values": {"band_gap_eV": 2.75, "mixing_energy_meV_per_atom": 4.2, "interaction_parameter_eV_per_shared_site": 0.134, "formation_energy_eV_per_atom": -2.353, "net_spin_moment_μB_per_atom": 0.0, "mean_sizes_of_spin_moments_in_atomic_spheres_μB": {"Mn": 1.5}, "density_g_per_cm3": 3.52, "volume_Å3_per_atom": 12.32, "volume_above_vegards_law_percent": 0.0}, "ground_state": {"method": "r²SCAN+rVV10", "program": "dft", "energy_above_hull_meV_per_atom": 64}, "notes_on_the_results": {"notes": ["By a learned potential, Mn2O5 would distort in this structure and gain 15 meV per atom. Its energy and volume leave that out, while the alloy's cell was free to distort, so the mixing energy may be too low, and the departure from Vegard's law may be the distortion's.", "Among measured and predicted phases the hull is of V2O5 (P4/n), MnO2 (P4_2/mnm) and solid O2 (C2/m), and lies 60 meV per atom below the end members in this structure, from which the mixing energy is taken.", "The cell's spins were started in the antiferromagnetic order that was found for Mn2O5. No other start was tried, so a lower state may exist, and a real alloy's spins may be disordered. The mixing energy is taken from each end member's own lowest state, which for V2O5 has no moments.", "The search for the arrangement kept half of the Mn atoms on the sites of each direction of spin, as a random alloy has them on average. The cell is partly ordered, since its pairs' correlations miss a random alloy's by up to 0.44, so its mixing energy may differ from a random alloy's.", "The structure is the supercell's average, in V2O5's symmetry, and the atoms lie up to 0.10 Å from its sites. A learned potential took the relaxation's first steps, and DFT finished it.", "The formation energy is relative to antiferromagnetic δ-Mn (lower in r²SCAN+rVV10 than its usual form), bcc V and O₂ molecules."]}, "run_times": {"this_property": ["r²SCAN+rVV10 single point (14 atoms, 60 k-points, spin-polarised): 15 s on 4 vCPUs (Intel Xeon).", "r²SCAN+rVV10 single point (56 atoms, 75 k-points, spin-polarised): 11 min on 16 vCPUs (Intel Xeon).", "r²SCAN+rVV10 relaxation, 3 runs: from 7 s (14 atoms, 224 k-points, 2 steps) to 89 s (56 atoms, 32 k-points, spin-polarised, 5 steps) on 16 vCPUs, summing to 1.8 min.", "r²SCAN+rVV10 relaxation (14 atoms, 48 k-points, 2 steps): 8 s on 4 vCPUs (Intel Xeon).", "r²SCAN+rVV10 single point with band energies, 3 runs: from 4 s (14 atoms, 48 k-points, bands at 97 k-points) to 14 min (56 atoms, 75 k-points, bands at 156 k-points, spin-polarised) on 16 vCPUs, summing to 20 min.", "r²SCAN+rVV10 single point with band energies, 2 runs (14 atoms, 48 k-points): 9 s (bands at 8 k-points) and 10 s (bands at 31 k-points) on 4 vCPUs.", "The learned potential PET-OMat, first guess at the structure, which DFT may not use (14 atoms): 13 s on 4 vCPUs (AMD EPYC).", "r²SCAN+rVV10 single point, 16 runs (14 atoms): from 8 s (100 k-points, light settings) to 25 s (120 k-points, spin-polarised, light settings) on 4 vCPUs (AMD EPYC), summing to 4.2 min.", "r²SCAN+rVV10 single point, 22 runs (spin-polarised, light settings): from 4 s (14 atoms, 150 k-points) to 14 s (28 atoms, 60 k-points) on 16 vCPUs (AMD EPYC), summing to 3.3 min.", "r²SCAN+rVV10 relaxation, 16 runs: from 8 s (14 atoms, 100 k-points, spin-polarised, 2 steps) to 37 s (14 atoms, 270 k-points, spin-polarised, 13 steps) on 16 vCPUs (AMD EPYC), summing to 5.4 min.", "r²SCAN+rVV10 single point with band energies, 3 runs (14 atoms, 240 k-points, spin-polarised): from 12 s (bands at 36 k-points) to 19 s (bands at 213 k-points) on 16 vCPUs (AMD EPYC), summing to 43 s.", "The learned potential PET-OMat, relaxations of the shaken end members, with the choice of their supercell (56 atoms): 4.3 min on 4 vCPUs (AMD EPYC).", "icet and the learned potential PET-OMat, search for a special quasirandom structure, and its relaxation to start DFT from, 2 runs (56 atoms): 70 to 90 s each on 4 vCPUs (AMD EPYC).", "r²SCAN+rVV10 relaxation, unconverged (56 atoms, 32 k-points, spin-polarised, 6 steps): 16 min on 16 vCPUs (Intel Xeon).", "HSE06 single point with band energies (56 atoms, 12 k-points, bands at 2 k-points, spin-polarised): 5.5 min on 32 vCPUs (Intel Xeon).", "Together these used 19 vCPU-hours.", "Its runs, timed or not, include those on its pure end members."]}}